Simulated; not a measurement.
{"formula": "Rb2K2OCl2", "space_group": "I4/mmm", "property": "effective masses", "method": {"name": "r²SCAN+rVV10 without spin–orbit coupling or phonons, as the bare bands' conductivity masses, averaged over each edge's carriers at 300 K", "program": "The DFT code and BoltzTraP2 26.3.1"}, "notes": ["A carrier's mass is the harmonic mean over directions.", "The distance to the next band is the least at one k-point, among the states within 0.1 eV of the edge.", "Values are capped at 50 mₑ. A heavier mass is only rough, and the interpolation's noise can make it far too light.", "The remaining notes are on the crystal's structure and ground state.", "The gap in r²SCAN+rVV10 is typically 20 to 30% too narrow, by our tests."], "caution": "Some of these results are doubtful; see the notes after them.", "structure": {"cell": {"a": 5.051, "c": 16.506}, "sites": [["Rb", "4e", 0, 0, 0.1604], ["K", "4c", 0, 0.5, 0], ["O", "2a", 0, 0, 0], ["Cl", "4e", 0, 0, 0.3628]], "relaxed_in": "r²SCAN+rVV10", "starting_structure": "a calculated one, made by putting other elements into a structure from the Materials Project or the Crystallography Open Database and relaxing it with the learned potential PET-OMat"}, "values": {"electron_mass_mₑ": 0.47, "electron_masses_by_direction_mₑ": {"in the ab plane": 0.45, "along c": 0.52}, "electron_density_of_states_mass_mₑ": 0.46, "effective_density_of_conduction_states_at_300_K_per_cm3": 7.9e+18, "conduction_bottom_at": "Γ", "distance_to_the_next_conduction_band_eV": 1.48, "hole_mass_mₑ": 1.8, "hole_masses_by_direction_mₑ": {"in the ab plane": 1.2, "along c": "over 50"}, "hole_density_of_states_mass_mₑ": 6.2, "effective_density_of_valence_states_at_300_K_per_cm3": 3.9e+20, "valence_top_at": "Γ", "distance_to_the_next_valence_band_eV": 0.0}, "ground_state": {"method": "r²SCAN+rVV10", "program": "dft", "energy_above_hull_meV_per_atom": 23, "magnetic_order": "none"}, "notes_on_the_results": {"notes": ["Holes, whose edge lies at Γ: 1.19 mₑ in the ab plane and 140 along c, with a harmonic mean of 1.77. Their density-of-states mass, with all bands and valleys, is 6.18 mₑ. Two bands meet at the edge, to within 5 meV.", "The gap of these bands, 1.16 eV, is well under HSE06's with spin–orbit coupling, 2.13, so their edges may be other states than the real ones, or have other shapes."], "on_the_method": {"known_error": "These bands' gap is far from HSE06's, which our tests don't cover, and a light band's mass can then be off by a factor of two or more."}}, "run_times": {"this_property": ["r²SCAN+rVV10 single point with band energies, 2 runs (7 atoms, 75 k-points): 6 s (bands at 1 k-point) and 10 s (bands at 30 k-points) on 4 vCPUs (Intel Xeon).", "r²SCAN+rVV10 single point with band energies, 5 runs (7 atoms, 75 k-points): from 7 s (bands at 238 k-points) to 16 s (bands at 320 k-points) on 16 vCPUs (Intel Xeon), summing to 51 s.", "BoltzTraP2, band interpolation and Boltzmann transport (7 atoms, 4 bands, 619 irreducible k-points): 14 s on 4 vCPUs (AMD EPYC).", "Together these used 16 vCPU-minutes."]}}